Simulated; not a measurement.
{"formula": "C9H14Br2O2", "space_group": "P-1", "property": "spin–orbit splittings at the band edges", "method": {"name": "r²SCAN with spin–orbit coupling", "program": "dft", "known_error": "In our tests on 11 semiconductors with no atom heavier than tellurium, r²SCAN's split-off energies were typically 5% under the measured ones (in Carrier and Wei, arXiv:cond-mat/0403409), while its gaps are usually too narrow, and its spin splittings have had only one test against measurement (Sakano et al., arXiv:1205.3005)."}, "notes": ["The bands, and so the gap, were made self-consistent with spin–orbit coupling, with no atom moved.", "The crystal has an inversion, which with time reversal keeps every level twofold, so no band's spins are split.", "Coordinates of k are in the reciprocal axes of the conventional cell.", "The remaining notes are on the crystal's structure and ground state.", "In a crystal of molecules, the gap in r²SCAN+rVV10 was typically 35 to 45% narrower than by G₀W₀ in our tests."], "structure": {"cell": {"a": 6.93, "b": 8.668, "c": 9.423, "alpha": 96.39, "beta": 97.9, "gamma": 110.42}, "sites": [["C", "2i", 0.0051, 0.1647, 0.2688], ["C", "2i", 0.0387, 0.2745, 0.415], ["C", "2i", 0.1414, 0.3311, 0.1011], ["C", "2i", 0.1368, 0.2553, 0.9472], ["C", "2i", 0.1691, 0.8217, 0.842], ["C", "2i", 0.1624, 0.7456, 0.5298], ["C", "2i", 0.3027, 0.5062, 0.1469], ["C", "2i", 0.3075, 0.7005, 0.6408], ["C", "2i", 0.3601, 0.8116, 0.7869], ["H", "2i", 0.022, 0.964, 0.7172], ["H", "2i", 0.0104, 0.1329, 0.9156], ["H", "2i", 0.1231, 0.4045, 0.4074], ["H", "2i", 0.1116, 0.3367, 0.8722], ["H", "2i", 0.1267, 0.6651, 0.4242], ["H", "2i", 0.2163, 0.9238, 0.9346], ["H", "2i", 0.2386, 0.874, 0.5127], ["H", "2i", 0.2299, 0.572, 0.6588], ["H", "2i", 0.2675, 0.5869, 0.0747], ["H", "2i", 0.2852, 0.2405, 0.9384], ["H", "2i", 0.3037, 0.5558, 0.2587], ["H", "2i", 0.4586, 0.5055, 0.141], ["H", "2i", 0.4576, 0.7771, 0.8683], ["H", "2i", 0.4508, 0.7061, 0.6025], ["O", "2i", 0.0603, 0.6661, 0.8845], ["O", "2i", 0.1805, 0.2231, 0.1991], ["Br", "2i", 0.2359, 0.226, 0.5595], ["Br", "2i", 0.4601, 0.956, 0.2239]], "relaxed_in": "r²SCAN+rVV10", "starting_structure": "a measured one from the Crystallography Open Database"}, "values": {"r²SCAN_gap_without_the_coupling_eV": 4.87, "r²SCAN_gap_with_the_coupling_eV": 4.86, "valence_top_at": "zone-boundary point k = (0, 0.5, −0.5)", "conduction_bottom_at": "zone-boundary point k = (−0.5, 0.5, 0.5)", "valence_spin_splitting_meV": 0, "valence_spin_splitting_coefficient_α_eV_Å": 0, "conduction_spin_splitting_meV": 0, "conduction_spin_splitting_coefficient_α_eV_Å": 0}, "ground_state": {"method": "r²SCAN+rVV10", "program": "dft", "energy_above_hull_meV_per_atom": 152, "magnetic_order": "none"}, "notes_on_the_results": {"notes": ["Without the coupling, neither edge is a threefold level that lies clear of the other bands, so no split-off energy is given.", "The remaining notes are on the crystal's structure and ground state.", "Its volume ends 7% smaller than in the measured structure from which it began. The calculation leaves out thermal and zero-point expansion."]}, "run_times": {"this_property": ["r²SCAN single point, 2 runs (54 atoms): 7 s (24 k-points) and 25 s (80 k-points) on 16 vCPUs (Intel Xeon).", "r²SCAN single point with band energies, 3 runs (54 atoms, 24 k-points): from 16 s (bands at 15 k-points) to 33 s (bands at 84 k-points) on 16 vCPUs (Intel Xeon), summing to 74 s.", "r²SCAN+SOC single point with band energies (54 atoms, 24 k-points, with a search for the band edges over many further k-points): 39 s on 16 vCPUs (Intel Xeon).", "Together these used 39 vCPU-minutes."]}}